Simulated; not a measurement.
{"formula": "MgSnAs2", "space_group": "I-42d", "property": "point defect", "of": {"defect": "C on As's site"}, "method": {"name": "r²SCAN+rVV10 supercell at one k-point, searched from several starting structures in PBEsol, corrected for its size, and set against HSE06's band edges", "program": "VASP 6.6.1, with our DFT code for the band edges and the permittivity, and pydefect 0.10.1 for the correction", "known_error": "Twenty-four acceptors' levels were 0.26 eV from measured ones on average, and mostly too deep; formation energies were 0.5 eV off for Schottky and Frenkel pairs, nearly all in halides, and a like calculation of neutral oxygen vacancies was 0.8 eV off."}, "notes": ["Charges from +1 to −1 were calculated, in a supercell of 48 atoms whose images lie 11.3 Å apart. There, at one mean-value k-point, away from Γ, VASP relaxed eight defect structures with PBEsol, and then, with r²SCAN+rVV10, the best at each charge that the defect held. A relaxation stops, often at its first step in the second functional, once it is predicted to gain under 4 meV more in the first or 8 meV in the second, and that gain is counted. One that runs out of steps may have up to 50 meV left. The size correction (after Kumagai and Oba) uses a static permittivity of 11.7 to 12.5 by axis.", "Only the nearest neighbours are listed, so longer bonds may be left out."], "caution": "Some of these results are doubtful; see the notes after them.", "values": {"host_band_gap_eV": 1.3, "stable_charges": [0, -1], "transition_levels": [{"charges": "0/-1", "above_valence_band_eV": 0.03, "below_conduction_band_eV": 1.27, "kind": "shallow acceptor"}], "formation_energy_with_fermi_level_at_valence_band_top_eV": {"0": 3.4, "-1": 3.43}, "formation_energy_with_fermi_level_in_mid_gap_eV": 2.78, "growth_for_these_energies": {"favours_the_defect": "most", "chemical_potentials_from_elements_at_0_K_eV": {"C": 0.0, "As": -0.23}, "in_equilibrium_with": ["elemental C", "elemental Sn", "solid Mg₃As₂ from the Materials Project"]}}, "structure": {"cell": {"a": 6.072, "c": 11.871}, "sites": [["Mg", "4a", 0, 0, 0], ["Sn", "4b", 0, 0, 0.5], ["As", "8d", 0.2499, 0.25, 0.125]], "relaxed_in": "r²SCAN+rVV10", "starting_structure": "a calculated one from the Materials Project"}, "ground_state": {"method": "r²SCAN+rVV10", "program": "our DFT code", "energy_above_hull_meV_per_atom": 0, "magnetic_order": "none"}, "notes_on_the_results": {"notes": ["Aligned by the mean electrostatic potential, HSE06's valence-band top lies 0.18 eV below r²SCAN+rVV10's, and its conduction-band bottom 0.12 eV above r²SCAN+rVV10's, whose gap is 1.00 eV with the supercell's settings. These values leave out spin–orbit coupling, which narrows the ground state's gap by 0.07 eV. Unless it is said below, a deep level stays put while those edges move, so its depth changes by that edge's shift.", "The level (0/−1) is shallow: no deeper state of its hole was found by a search that began in PBEsol, and a hydrogen-like model with a calculated band mass of 0.33 free-electron masses binds it by roughly 0.031 eV.", "At a charge of −1, it has 2 Sn at 2.17 Å and 2 Mg at 2.18 Å, where As had 2 Mg at 2.61 Å and 2 Sn at 2.61 Å.", "With the Fermi level at the valence-band top, the formation energy is 5.08 eV at a charge of +1. By these runs that charge is never stable, and in a larger cell the defect may not keep it.", "The remaining notes are on the crystal's structure and ground state.", "At its size, the gap in r²SCAN+rVV10 is typically 20 to 40% too narrow, by our tests, and can be under half the real one."]}, "run_times": {"this_property": ["Our DFT code, r²SCAN single point, 2 runs (8 atoms): 5 s (75 k-points) and 12 s (200 k-points) on 4 vCPUs.", "Our DFT code, r²SCAN single point with band energies, 3 runs (8 atoms): from 8 s (5×5×5 k-mesh, bands at 4 k-points) to 23 s (75 k-points, bands at 49 k-points) on 4 vCPUs, summing to 48 s.", "Our DFT code, HSE06 single point with band energies (8 atoms, 75 k-points, bands at 2 k-points): 52 s on 16 vCPUs (AMD EPYC).", "Our DFT code, r²SCAN DFPT Γ-point phonons, permittivity and Born charges with their ground state (8 atoms, 5×5×5 k-mesh, 9×9×9 k-mesh for the density and further k-points of its own for the field's response): 73 s on 16 vCPUs (AMD EPYC).", "pydefect, finite-size charge corrections, 7 runs: 2 to 3 s each on 4 vCPUs (AMD EPYC), summing to 19 s.", "Its runs, timed or not, include those on the perfect crystal, and any on an element, but not those behind its hull of competing phases."]}}